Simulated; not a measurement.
{"step": "CH3CH2OH* → CH3CHOH* + H*", "covered_by": "O*, 12 in the cell, or 10.7 a nm²", "face": "Mo(110)", "about": "Part of a network of reactions for the thermal atomic layer deposition of Mo on itself. The slab was cut from the crystal at rev-vdW-DF2's lattice (a = 3.149 Å), and is 6.7 Å thick, with its lowest 50% of atoms held. In rev-vdW-DF2's tests of this slab with Cl, CO and an adatom, a finer k-mesh than the energies' moved an energy of adsorption by up to 0.03 eV (1.5%), a wider cell (where the site was the same) by 0.02 eV (0.8%), and more held layers by 0.02 eV (0.9%), where the percentages are of those energies' mean size. ", "method": "Plane-wave PAW DFT in our DFT code. rev-vdW-DF2 made the structures and vibrations, from starts that learned potentials proposed, and r²SCAN+rVV10, optB88-vdW and RPBE are single points on those structures. optB88-vdW is close kin to rev-vdW-DF2, so their agreement shows little. RPBE has no dispersion, so it binds large fragments too weakly, to the slab and to each other. A star marks what is adsorbed. Energies are electronic, with no zero-point energy unless they say so. PET-MAD ran with D3 dispersion. The slab is Mo64, with its lowest 32 atoms held, in a cell of 1.12 nm² by 25 Å, with a dipole correction. Its k-mesh is 2×2 shifted for structures and 3×3 for energies, which are extrapolated from a Gaussian smearing of 0.2 eV. Each energy had a search for lower electronic states. rev-vdW-DF2's also tested for a magnet, and the other methods have spin only where it found one. In a bond or a structure the slab's atoms are marked (s) and the layer's (l), and z is from the slab's highest atom under the layer alone. Atoms count as bonded within 1.22 times the sum of their covalent radii plus 0.1 Å, and hollows of different stacking aren't told apart. Wavenumbers are with the slab held still, so by the reduced mass the stretch of a bond to one of its atoms is too low, by up to about half where that atom is much the lighter. The layer is held still too, so the stretch of a heavy atom's bond to one of its light atoms can be several times too low. The layer's copies are spectators, and whatever the equation names is added to them. Every structure has that same count, which stay whole on the slab but are arranged anew, and its energy is taken against the layer alone, as its own search arranged it, which needn't be the lowest way. What is added can squeeze the spectators into the rest of a small cell, which can cost more than on a wide face at this coverage. Only a metal atom that is added, bare or in a complex, may bond to spectators, and not if one of its ligands is their like. Any other bond to one counts as another species, and so as another step. Whether such a layer would form, or last at a process's temperature, isn't tested here. Each reactant and product is at its lowest found, in a cell of its own with the whole layer.", "the_layer_alone_in_rev-vdW-DF2": {"copies_by_their_bonds": {"O to 3 Mo": 11, "O to 4 Mo": 1}}, "search": "The learned potential PET-MAD began 18 scans and 40 guesses with the bonds half made, tried tops in 112 further arrangements of the spectators, and refined the lowest. DFT tried 2 of its lowest paths, and a lower one may exist. Moves between sites, of the spectators too, are taken to be faster than the step.", "known_errors": ["Against 15 barriers of small molecules on Ru, Rh, Ir and NiAl, derived from measurements (three are those of functionals that match molecular beams, one of them RPBE), the mean absolute error was 0.41 eV (46% of the mean size) in rev-vdW-DF2, 0.50 (55%) in r²SCAN+rVV10, 0.35 (39%) in optB88-vdW and 0.16 (18%) in RPBE. On average rev-vdW-DF2 put the 7 from the gas 0.56 eV (77%) too low, the 5 splittings on the surface 0.29 eV (31%) too low and the 3 recombinations 0.28 eV (22%) too high. In rev-vdW-DF2, 29 differences between them of over 0.2 eV (0.87 on average) were 58% off, and 86% had the right sign. So rev-vdW-DF2 missed our pass mark (0.2 eV and 25%, with differences under 50% off and 85% right in sign). RPBE met it. Trends between faces are barely tested. No measured case had a halogen, a precursor or a large ligand, or was on Mo or a silicide.", "That check is of clean faces. Among spectators only two values were checked, water's binding among O on Ru and CO's barrier to burning among O on Rh (with 0.44 of a layer, against the measured 0.5), and the mean absolute error was 0.18 eV (20% of the mean size) in rev-vdW-DF2, 0.33 (37%) in r²SCAN+rVV10, 0.18 (21%) in optB88-vdW and 0.27 (30%) in RPBE. These are too few for a pass.", "A lower arrangement may exist. A fragment that is no step's reactant has seldom had such a start.", "Of 161 random states and tops on covered faces, a search twice as long from another seed found one lower by over 0.1 eV for 29 (18%), by 1.12 eV at most, and only a higher one for 25. It found one for 1 of the 2 that had none.", "In 14 random cases with no spin in the narrower cells, VASP's r²SCAN+rVV10 gave the saddles' heights over their two ends within 0.008 eV of this program's on average (1.0% of their mean size), and 0.04 eV at worst."], "outcome": "The top is a saddle that was converged on DFT's forces, with a negative curvature along its mode. DFT relaxations from its two sides gave the structures before and after it. Those could stop at 0.05 eV/Å, so either may be a shelf and no true minimum.", "top_above_the_reactants_eV": {"covered": {"rev-vdW-DF2": 1.2, "r²SCAN+rVV10": 1.27, "optB88-vdW": 1.31, "RPBE": 1.6, "range": "0.40 eV, 30% of their mean size (0.11 eV without RPBE)"}, "clean": {"rev-vdW-DF2": 0.66, "r²SCAN+rVV10": 0.69, "optB88-vdW": 0.74, "RPBE": 0.78}}, "top_above_the_free_molecule_eV": {"covered": {"rev-vdW-DF2": 0.04, "r²SCAN+rVV10": -0.07, "optB88-vdW": 0.06, "RPBE": 1.37, "range": "1.44 eV, 374% of their mean size (0.13 eV without RPBE)", "signs": "differ"}, "clean": {"rev-vdW-DF2": -0.27, "r²SCAN+rVV10": -0.38, "optB88-vdW": -0.22, "RPBE": 0.65}}, "top_above_the_products_eV": {"covered": {"rev-vdW-DF2": 1.08, "r²SCAN+rVV10": 1.2, "optB88-vdW": 1.07, "RPBE": 1.18, "range": "0.13 eV, 11% of their mean size (0.13 eV without RPBE)"}, "clean": {"rev-vdW-DF2": 1.12, "r²SCAN+rVV10": 1.24, "optB88-vdW": 1.12, "RPBE": 1.01}}, "reaction_energy_eV": {"covered": {"rev-vdW-DF2": 0.12, "r²SCAN+rVV10": 0.07, "optB88-vdW": 0.24, "RPBE": 0.42, "range": "0.35 eV, 165% of their mean size (0.17 eV without RPBE)", "signs": "agree"}, "clean": {"rev-vdW-DF2": -0.47, "r²SCAN+rVV10": -0.54, "optB88-vdW": -0.39, "RPBE": -0.23}}, "rise_of_the_top_from_the_clean_face_eV": {"rev-vdW-DF2": 0.31, "r²SCAN+rVV10": 0.31, "optB88-vdW": 0.29, "RPBE": 0.72, "range": "0.43 eV, 106% of their mean size (0.02 eV without RPBE)", "signs": "agree"}, "rates": {"about": "By transition-state theory, at kT/h over the highest in free energy of the top and the two sides, with no tunnelling, diffusion or count of equivalent paths. Where two fragments meet, a constant is per site, and is to be multiplied by both coverages. The adsorbate's atoms vibrate harmonically on a rigid slab, with imaginary modes and those under 50 cm⁻¹ raised to that, which understates the entropy of what is loosely bound. They leave out the layer's own vibrations and the entropy of its arrangements.", "°C": [200, 300, 400], "forward": {"rev-vdW-DF2_zero_point_change_to_the_top_eV": -0.17, "rev-vdW-DF2_prefactor_over_the_top_at_300_°C_per_s": "6.8e+11", "log10_rate_constant_per_s": {"rev-vdW-DF2": [0.8, 2.7, 4.1], "r²SCAN+rVV10": [0.1, 2.2, 3.7], "optB88-vdW": [-0.3, 1.8, 3.3], "RPBE": [-3.4, -0.7, 1.2], "range": [4.2, 3.4, 2.9], "range_without_RPBE": [1.1, 0.9, 0.8]}}, "backward": {"rev-vdW-DF2_zero_point_change_to_the_top_eV": -0.04, "rev-vdW-DF2_prefactor_over_the_top_at_300_°C_per_s": "7.0e+12", "log10_rate_constant_per_s": {"rev-vdW-DF2": [1.7, 3.7, 5.1], "r²SCAN+rVV10": [0.4, 2.6, 4.2], "optB88-vdW": [1.8, 3.7, 5.1], "RPBE": [0.6, 2.8, 4.3], "range": [1.4, 1.1, 0.9], "range_without_RPBE": [1.4, 1.1, 0.9]}}, "from_the_gas": {"about": "Of an ideal gas that is trapped at every collision, and then either leaves or takes this step, on 15 sites a nm². It assumes a free way to where the path begins, which may be a ready hole in the layer, so the real chance may be orders of magnitude lower.", "collisions_per_site_and_s_at_10_Pa": [12000.0, 11000.0, 10000.0], "log10_chance_per_collision_if_the_way_in_is_free": {"rev-vdW-DF2": [-4.6, -4.6, -4.5], "r²SCAN+rVV10": [-3.3, -3.5, -3.6], "optB88-vdW": [-4.8, -4.7, -4.7], "RPBE": [-18.7, -16.2, -14.5], "range": [15.4, 12.7, 10.9], "range_without_RPBE": [1.5, 1.2, 1.1]}}}, "in_rev-vdW-DF2": {"apart": {"CH3CH2OH*": "O to 2 Mo", "CH3CHOH*": "C to 2 Mo; O to 1 Mo", "H*": "H to 2 Mo"}, "along_the_path": {"before": {"eV_against_the_top_on_the_structures_mesh": -1.1, "parting_C5–H6_Å": 1.1, "bonded": "O to 2 Mo"}, "top": {"eV_against_the_top_on_the_structures_mesh": 0.0, "parting_C5–H6_Å": 1.65, "bonded": "C to 1 Mo; H to 2 Mo; O to 2 Mo"}, "after": {"eV_against_the_top_on_the_structures_mesh": -0.38, "parting_C5–H6_Å": 2.42, "bonded": "C to 1 Mo; H to 3 Mo; O to 2 Mo"}}, "at_the_top": {"bonds_to_the_slab_Å": {"C5–Mo(s)": [2.39], "H6–Mo(s)": [1.8, 2.06], "O8–Mo(s)": [2.35, 2.44]}, "own_bonds_Å": {"C1–H2": 1.1, "C1–H3": 1.1, "C1–H4": 1.1, "C1–C5": 1.51, "C5–H7": 1.1, "C5–O8": 1.48, "O8–H9": 0.99}, "bader_charge_e": -0.25, "bader_charges_e": {"C1": 0.02, "H2": 0.04, "H3": 0.01, "H4": 0.07, "C5": 0.2, "H6": -0.18, "H7": 0.09, "O8": -1.09, "H9": 0.59}, "work_function_eV": {"the_layer_alone": 5.94, "with_it": 4.95}, "wavenumbers_cm-1": "812i 99 151 199 248 256 288 423 448 498 760 807 953 1005 1010 1150 1190 1283 1359 1422 1444 1651 2920 2994 2996 3042 3429", "to_the_nearest_spectators_Å": ["H7–O(l) 2.15", "H4–O(l) 2.30", "O8–O(l) 2.68"], "structure_Å": "C1 0.00 0.00 3.37; H2 -0.11 -1.06 3.65; H3 -0.25 0.61 4.26; H4 1.05 0.18 3.09; C5 -0.96 0.30 2.25; H6 -0.12 -0.70 1.25; H7 -2.00 0.09 2.54; O8 -0.90 1.72 1.85; H9 -0.49 2.31 2.52; Mo(s) -1.38 -0.40 0.01; Mo(s) 1.40 -0.55 -0.14; Mo(s) -2.32 2.20 -0.08; Mo(s) 0.43 2.00 -0.07; O(l) -3.24 0.57 0.84; O(l) 1.77 1.07 1.10; O(l) 0.84 3.62 1.11"}}, "doubts": ["The barrier to getting through the layer from the gas has no estimate here, and may be what limits this step."], "run_times": ["a search for a fragment's layers with the learned potential PET-MAD (89 atoms): 1,288 s on 16 vCPUs (AMD EPYC).", "anneals by molecular dynamics, and relaxations with a learned potential, and not DFT (76 atoms): 125 s on one shared H100.", "relaxations with a learned potential, and not DFT (76 atoms): 2 s on one shared H100.", "rev-vdW-DF2 relaxation of a slab in our DFT code, 5 runs (76 atoms): 40 to 68 s each on 16 vCPUs (AMD EPYC).", "rev-vdW-DF2 single point on a slab in our DFT code, with a search for lower electronic states, 4 runs (76 to 85 atoms): 20 to 612 s each on 16 vCPUs (AMD EPYC).", "a search for a fragment's poses with the learned potential PET-MAD (73 atoms): 307 s on 16 vCPUs (AMD EPYC).", "a search for a step's saddles with the learned potential PET-MAD, 2 runs (73 to 85 atoms): 495 to 1,071 s each on 16 vCPUs (AMD EPYC).", "a search for a fragment's poses among spectators with the learned potential PET-MAD (85 atoms): 264 s on 16 vCPUs (Intel Xeon).", "rev-vdW-DF2 search for a saddle and its ends in our DFT code, with the learned potential PET-MAD choosing the steps (85 atoms): 620 s on 16 vCPUs (AMD EPYC).", "r²SCAN+rVV10 single point on a slab in our DFT code, with a search for lower electronic states, 2 runs (76 to 85 atoms): 150 to 214 s each on 16 vCPUs (AMD EPYC).", "optB88-vdW single point on a slab in our DFT code, with a search for lower electronic states, 2 runs (76 to 85 atoms): 68 to 93 s each on 16 vCPUs (AMD EPYC, Intel Xeon).", "RPBE single point on a slab in our DFT code, with a search for lower electronic states, 2 runs (76 to 85 atoms): 35 to 231 s each on 16 vCPUs (AMD EPYC, Intel Xeon).", "rev-vdW-DF2 force constants of an adsorbate by finite differences in our DFT code, 2 runs (85 atoms): 739 to 886 s each on 16 vCPUs (Intel Xeon)."]}